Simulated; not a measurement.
{"formula": "PrPt2", "space_group": "Fd-3m", "property": "relaxed structure and ground state", "method": {"name": "revPBE", "program": "our DFT code", "in_general": "The crystal is relaxed with density functional theory in our DFT code, a plane-wave PAW code, using revPBE, a GGA functional, with spin. DFT starts from a learned potential's guess (PET-MAD or PET-OMat) where that lies near the starting structure, and from the starting structure too where the guess goes far. A few collinear magnetic orders are tried wherever a moment survives, and the relaxation keeps the starting symmetry unless such an order lowers it. All this is at 0 K, for perfectly ordered crystals, without zero-point energy, spin–orbit coupling, a Hubbard U or long-range dispersion forces.", "caveats": ["Holding 4f in the core can leave false steps in formation energy against La and Lu, which keep it in the valence. We haven't measured them in revPBE. A frozen 4f shell overstates the lanthanides' contraction. In our r²SCAN tests against measured cells, insulators' volumes were typically 2% too large with Pr or Nd and 1 to 2% too small with Dy to Tm, against 0.5% too large with Y, La or Lu.", "Our PAW files hold the 4f electrons of Pr in the core, as those of a trivalent ion, so its 4f moments and levels are left out unless a method treats that shell by name."]}, "notes": ["Pr is calculated as trivalent, with its 4f electrons held in the core, so their moment and levels are left out. Its PAW file is pslibrary's, regenerated by Quantum ESPRESSO 7.5's atomic code with an added f projector that was set by agreement with VASP.", "Holding 4f in the core can leave false steps in formation energy against La and Lu, which keep it in the valence. We haven't measured them in revPBE. A frozen 4f shell overstates the lanthanides' contraction. In our r²SCAN tests against measured cells, insulators' volumes were typically 2% too large with Pr or Nd and 1 to 2% too small with Dy to Tm, against 0.5% too large with Y, La or Lu."], "values": {"volume_Å3_per_atom": 20.36, "density_g_per_cm3": 14.44, "formation_energy_eV_per_atom": -1.004, "band_gap_eV": 0.0, "magnetic_order_without_4f_moments": "none"}, "structure": {"origin_choice": 2, "cell": {"a": 7.877}, "sites": [["Pr", "8a", 0.125, 0.125, 0.125], ["Pt", "16d", 0.5, 0.5, 0.5]], "relaxed_in": "revPBE", "starting_structure": "a measured one from the Crystallography Open Database", "before_relaxation": {"space_group": "Fd-3m", "origin_choice": 2, "cell": {"a": 7.709}, "sites": [["Pr", "8a", 0.125, 0.125, 0.125], ["Pt", "16d", 0.5, 0.5, 0.5]]}}, "measured": ["Measured at an unlisted temperature: a = 7.709 Å (Cryst. Electr. Field Eff. f-Electron Magn., Proc. 4th Int. Conf. 1981, 13, 1982; COD 1538203). The relaxed volume is 6.7% larger."], "notes_on_the_results": {"notes": ["Relaxed PrPt₂: space group Fd-3m, 6 atoms in the primitive cell, 20.36 Å³ per atom, 14.44 g/cm³", "Neighbours: Pr has 12 Pt at 3.27 Å and 4 Pr at 3.41 Å. Pt has 6 Pt at 2.78 Å and 6 Pr at 3.27 Å [icosahedron].", "Formation energy: −1.004 eV per atom, from double hcp Pr (space group P6_3/mmc) and fcc Pt (space group Fm-3m).", "Magnetism: no moments. No lower state came from starting with parallel spins. Pr's 4f moment is left out, since its 4f electrons are held in the core.", "Band gap (revPBE): none, so it is a metal. The density of states at the Fermi level, averaged over about 0.1 eV, is 0.30 per eV per atom."]}, "run_times": {"this_calculation": ["The learned potential PET-OMat, first guess at the structure, which DFT may not use (6 atoms): 7 s on 4 vCPUs (Intel Xeon).", "Our DFT code, revPBE single point, 5 runs (6 atoms): from 2 s (7×7×7 k-mesh, light settings) to 4 s (7×7×7 k-mesh, spin-polarised, light settings) on 4 vCPUs (AMD EPYC), summing to 15 s.", "Our DFT code, revPBE relaxation (6 atoms, 7×7×7 k-mesh, 5 steps): 7 s on 4 vCPUs (AMD EPYC).", "Our DFT code, revPBE single point with band energies (6 atoms, 7×7×7 k-mesh, bands at 72 k-points): 4 s on 4 vCPUs (AMD EPYC).", "Together these used 2.2 vCPU-minutes."]}}